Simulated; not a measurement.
{"property": "capture of carriers at a defect's level", "host": "α-quartz SiO₂", "formula": "SiO2", "space_group": "P3_221", "defect": "B on a site of Si next to C on a site of O", "symbol": "B_Si–C_O", "level": "(-1/-2)", "method": "Every value is calculated by DFT, and not measured, in our plane-wave PAW DFT code. Each is under its method's name: the screened hybrid HSE06; DD-r²SCAN, which is r²SCAN with a share of 1/ε∞ = 0.417 of unscreened exact exchange; the middle-range hybrid HISS; or plain r²SCAN, whose gap is too narrow. The cell has 144 sites, on r²SCAN's lattice, with one mean-value k-point and smooth cutoffs centred on 510 eV (HSE06 and HISS) and 540 eV (DD-r²SCAN and r²SCAN). Each charge's start came from a search of many sites, shapes and spins in r²SCAN and HSE06, on an earlier build. HSE06 relaxed those starts. To find two states that a downhill path joins, one charge's structure is then given the other charge and relaxed. Each method relaxed both states at those spins, and followed each along the line through the minima, with closed shells kept unpolarised. Lower electronic states were searched for at both minima's structures, and not at the other points. The points take a looser SCF tolerance than the default, which moved a test's energy by under 0.2 meV. Where the carrier leaves its orbital on the defect, the difference of the two curves is extended as a straight line. Levels have Kumagai and Oba's correction (Phys. Rev. B 89, 195205), and count from that method's own band edges. The ions beyond the cell are added, as a second vibration that a point charge displaces, to the relaxation energies, Huang–Rhys factors, light, barriers and cross-sections. Cross-sections follow Alkauskas, Yan and Van de Walle (Phys. Rev. B 90, 075202), on each method's anharmonic curves. All take HSE06's electron–phonon coupling with the bands within 26 meV of the edge, uncorrected for the cell's charge, and a point charge's Sommerfeld factor at HSE06's harmonic mean mass. That analysis is by our own code. There is no spin–orbit coupling, dispersion term, vibrational entropy or narrowing of the gap by vibrations.", "lab_check": {"result": "This kind missed most of the marks that were set before it was compared with measurements. Only its levels passed. The figures are HSE06's, mostly for Si, Ge and GaN, and no gate oxide or silicon nitride was checked.", "levels": "Passed in HSE06 and DD-r²SCAN, and missed in the other two. 55 of 57 were found, and missed by 0.13 eV on average (10% of the gap), and by up to 0.67. DD-r²SCAN's missed by 0.13, HISS's by 0.18 and r²SCAN's by 0.28. Differences within a host missed by 0.14 eV, which is 90% of their mean size, though those over 0.2 eV had the right sign in 93% of pairs. The only three in oxides (Ga₂O₃ and ZnO) were all about 0.4 eV too shallow (34 to 71% of their depth). HSE06's gaps of GaN and AlN are 8% too narrow, and the other hybrids' 5 to 16% too wide. Oxides' gaps may be further off.", "relaxation_energies": "Missed. 20 were too large by 0.17 eV on average (53% of the measured mean), as an offset and not a factor, and the other hybrids' were larger still. In GaN about 0.07 eV of that comes from how the measured ones are defined. Changes within a host were good to 28%, and those over 0.1 eV had the right sign in 96% of pairs. Ten phonon energies were 37% too low, largely as they leave out the ions beyond the cell.", "light": "Missed. All 16 energies were too low, by 0.45 eV on average (17%; DD-r²SCAN's missed by 12% and HISS's by 11%) and by up to 1.3 in ZnO, though changes over 0.2 eV within a host all had the right sign. Ten widths in GaN were within 11% on average, but their order was unreliable.", "cross_sections": "Missed badly. 30 of 44 got a value. The 16 that release under three times their relaxation energy were off by a median factor of 10, and by up to 10⁵. The other 14 were off by a median factor of about 6,000, and by up to 10¹⁰ or more, nearly all too low, as were all 7 at attractive centres.", "barriers": "Missed. The cross-sections' own had a value for only 11, which missed by 0.02 eV on average, or as much as their size. Of the 16 classical barriers on the curves, 8 were under 0.1 eV, and the rest were 0.12 to 2.3 eV. So a high barrier or a small cross-section here doesn't show that the real capture is slow."}, "known_error": "A random sample, of 69 levels of 25 defects, was repeated in HSE06 in a cell about twice as large, at one k-point. In gaps over 2 eV the levels moved by 0.3% of the gap on average, the relaxation energies by 1.5% of their mean and the barriers by 5% of theirs. In narrower gaps those were 1.3%, 7% and 27%, the last mostly in a few cases. Cross-sections typically moved under twofold, but at worst by over 10⁵ (in Ge). By the later, fuller set of those repeats, about one in nine distances between the minima, and one in seven Huang–Rhys factors, moved by 10% or more. Searching 26 crossings in all coordinates changed their barriers by about 20% of their mean, and lowered 5 by over 0.1 eV. In a small cell, VASP's HSE06 repeated 172 sums of the two relaxation energies to 0.3% of their mean in the wider gaps, and to 0.5% in the narrower. In one more it ended in another electronic state, and was 55% higher. A barrier that rests on an extended curve is rough. Searching 61 defects again, with three times the random moves, found a lower state at 7 of their 183 stable charges (4%).", "definitions": "Q is the mass-weighted distance along the straight line from the higher charge's minimum (x = 0) to the lower's (x = 1). A charge's relaxation energy is its energy at the other's structure above its own minimum. Its phonon energy is from the cell's curvature along Q about that minimum, and its Huang–Rhys factor counts the phonons in its relaxation. A barrier on the curves is the least classical energy at which the two states meet, with the carrier at its band's edge. Tunnelling or a crossing off the line can make a real activation energy far lower, and a repulsive centre's field adds to it. Marcus's is (released − λ)²/4λ, for the mean relaxation energy λ, where the two are within twofold. A capture is inverted if it releases more than the final charge's relaxation energy. Light's energies are vertical ones, between the level and that band's edge. They're given where they lie in the gap and both charges keep the carrier on the defect, and don't show that it glows. A width is at half height, for a Gaussian. It takes one vibration along the line for all those in the cell, and so is narrower than they would give wherever soft and stiff ones both take part. A cross-section is for direct capture by many phonons alone, into one final structure, and is the coefficient over √(3kT/m), with the density-of-states mass. It leaves out capture through excited or hydrogen-like states, other vibrations, Auger capture and light, so a real one can be far larger. The carrier is taken to be in its band, though many oxides trap holes by themselves. A host's atom between the sites, with an empty site beside it, has sometimes just swung aside by about 1 Å, with its bonds whole. A small v is a vacancy.", "notes_with_values_in_HSE06_unless_they_name_another_method": ["Some of these results are doubtful; see the notes after them."], "band_gap_eV": {"HSE06": 7.82, "DD-r²SCAN": 10.58, "HISS": 8.97, "r²SCAN": 6.61}, "level_above_valence_band_eV": {"HSE06": 7.01, "DD-r²SCAN": 9.01, "HISS": 7.93, "r²SCAN": 6.08}, "distance_between_the_minima_u½Å": {"HSE06": 2.49, "DD-r²SCAN": 2.24, "HISS": 2.35, "r²SCAN": 2.23}, "longest_move_of_an_atom_Å": {"HSE06": 0.37, "DD-r²SCAN": 0.33, "HISS": 0.35, "r²SCAN": 0.33}, "part_of_each_relaxation_energy_from_ions_beyond_the_cell_eV": 0.33, "states": [{"charge": -1, "net_spin_μB": 2, "structure_in_HSE06": "One B lies on a 4-fold site of Si, with 3 O at 1.47 to 1.48 Å and 1 C at 1.59 Å. One C lies on a 2-fold site of O, with 1 B at 1.59 Å and 1 Si at 1.78 Å. Those two atoms are 1.59 Å apart.", "relaxation_energy_eV": {"HSE06": 1.36, "DD-r²SCAN": 1.33, "HISS": 1.35, "r²SCAN": 1.28}, "phonon_energy_meV": {"HSE06": 37, "DD-r²SCAN": 41, "HISS": 39, "r²SCAN": 40}, "Huang_Rhys_factor": {"HSE06": 30.0, "DD-r²SCAN": 27.0, "HISS": 29.0, "r²SCAN": 26.0}}, {"charge": -2, "net_spin_μB": 1, "structure_in_HSE06": "One B lies on a 4-fold site of Si, with 3 O at 1.51 Å and 1 C at 1.57 Å. One C lies 0.41 Å from a 2-fold site of O, with 1 B at 1.57 Å and 1 Si at 1.74 Å. Those two atoms are 1.57 Å apart.", "relaxation_energy_eV": {"HSE06": 1.25, "DD-r²SCAN": 1.26, "HISS": 1.28, "r²SCAN": 1.18}, "phonon_energy_meV": {"HSE06": 36, "DD-r²SCAN": 40, "HISS": 38, "r²SCAN": 39}, "Huang_Rhys_factor": {"HSE06": 28.0, "DD-r²SCAN": 26.0, "HISS": 27.0, "r²SCAN": 25.0}}], "electron_capture": {"reaction": "B_Si–C_O(-1) + e⁻ → B_Si–C_O(-2)", "centre": "repulsive", "energy_released_eV": {"HSE06": 0.81, "DD-r²SCAN": 1.57, "HISS": 1.04, "r²SCAN": 0.53}, "barrier_on_the_curves_eV": {"HSE06": 0.04, "DD-r²SCAN": 0.02, "HISS": 0.01}, "Marcus's_barrier_eV": {"HSE06": 0.05, "DD-r²SCAN": 0.01, "HISS": 0.01, "r²SCAN": 0.1}, "emitted_light_eV": {"DD-r²SCAN": 0.3}, "absorbed_light_that_frees_the_carrier_eV": {"HSE06": 2.17, "DD-r²SCAN": 2.89, "HISS": 2.39, "r²SCAN": 1.81}, "doubts_on_the_cross_section": "With the coupling at B_Si–C_O(-1) instead, HSE06 gives 1.3e-21 cm². A point charge overstates the repulsion of so heavy or weakly screened a carrier.", "direct_multiphonon_cross_section_at_300_K_cm²": {"HSE06": 2.5e-20, "DD-r²SCAN": 5e-20, "HISS": 5.6e-20, "r²SCAN": 2.9e-21}, "its_range_among_the_hybrids_in_decades": 0.4, "in_HSE06": {"coupling_eV_per_u½Å": 0.017, "coupling_taken_at": "B_Si–C_O(-2)", "Sommerfeld_factor_at_300_K": 3.5e-05, "coefficient_at_300_K_cm³_per_s": 4.2e-13, "cross_section_cm²": {"150 K": 1e-21, "450 K": 1.1e-19}, "its_activation_energy_near_300_K_eV": 0.1}}, "hole_capture": {"reaction": "B_Si–C_O(-2) + h⁺ → B_Si–C_O(-1)", "centre": "attractive", "energy_released_eV": {"HSE06": 7.01, "DD-r²SCAN": 9.01, "HISS": 7.93, "r²SCAN": 6.08}, "barrier_on_the_curves_eV": {"HSE06": "over 2.5", "DD-r²SCAN": "over 2.5", "HISS": "over 2.5", "r²SCAN": "over 2.5"}, "Marcus's_barrier_eV": {"HSE06": "over 2.5", "DD-r²SCAN": "over 2.5", "HISS": "over 2.5", "r²SCAN": "over 2.5"}, "emitted_light_eV": {"HSE06": 5.65, "DD-r²SCAN": 7.69, "HISS": 6.58, "r²SCAN": 4.8}, "its_width_at_0_K_eV": {"HSE06": 0.67, "DD-r²SCAN": 0.68, "HISS": 0.68, "r²SCAN": 0.67}, "absorbed_light_that_frees_the_carrier_eV": {"DD-r²SCAN": 10.28}, "doubts_on_the_cross_section": "In HSE06 the capture releases over three times its relaxation energy, where one vibration gives far too little, and other routes usually take over. An attractive centre often captures much faster through its hydrogen-like states.", "direct_multiphonon_cross_section_at_300_K_cm²": {"HSE06": "under 1e-24", "DD-r²SCAN": "under 1e-24", "HISS": "under 1e-24", "r²SCAN": "under 1e-24"}, "in_HSE06": {"coupling_eV_per_u½Å": 0.016, "coupling_taken_at": "B_Si–C_O(-1)", "Sommerfeld_factor_at_300_K": 130.0}}, "agreement_between_methods": {"the_level_lies": {"in the gap's upper half": "HSE06, DD-r²SCAN, HISS and r²SCAN"}, "the_lower_barrier_on_the_curves_is": {"the electron's": "HSE06, DD-r²SCAN, HISS and r²SCAN"}, "the_electron's_capture_is": {"not inverted": "HSE06, HISS and r²SCAN", "inverted": "DD-r²SCAN"}, "the_hole's_capture_is": {"inverted": "HSE06, DD-r²SCAN, HISS and r²SCAN"}, "range_of_λ_among_the_hybrids_as_percent_of_its_mean": 1}, "atoms_in_HSE06": {"orbital_that_takes_the_carrier": "By Löwdin's projections at x = 0.5 and one k-point, which can make like atoms differ, it has 75% on C1 (mostly p) and 7% on Si1 (mostly p), and 0% on the half of the atoms that is furthest from the defect.", "bonds_and_near_distances_that_change_most_Å_from_-1_to_-2": ["O4–Si1 1.628 → 1.677", "Si1–O5 1.635 → 1.679", "O6–Si1 1.628 → 1.670", "Si1–C1 1.779 → 1.738", "O1–B1 1.472 → 1.512", "O3–B1 1.475 → 1.512"], "columns": "atom | place at x = 0, in Å from the defect's middle | move to x = 1, in Å | moments at x = 0 and 1, in μB | Bader charges likewise", "nearest_atoms": ["B1 | 0.51 0.23 -0.57 | -0.02 -0.03 0.11 | 0.09 0.06 | 2.37 2.32", "C1 | -0.51 -0.23 0.57 | 0.25 -0.04 0.27 | 1.40 0.65 | -1.47 -2.05", "O1 | 1.86 0.41 -0.02 | 0.09 -0.02 -0.12 | 0.03 0.01 | -1.64 -1.65", "O2 | 0.50 -0.76 -1.66 | -0.10 -0.06 0.09 | 0.03 0.03 | -1.65 -1.64", "O3 | 0.05 1.52 -1.11 | -0.01 -0.02 0.04 | 0.05 0.01 | -1.63 -1.65", "Si1 | -2.09 -0.04 1.35 | 0.17 -0.03 -0.04 | 0.22 0.14 | 3.25 3.16", "O4 | -3.17 0.50 0.26 | 0.08 -0.05 -0.03 | 0.03 0.00 | -1.68 -1.69", "O5 | -2.07 1.06 2.57 | -0.04 0.01 -0.03 | 0.03 0.03 | -1.68 -1.68", "O6 | -2.67 -1.42 1.99 | 0.02 0.00 -0.02 | 0.01 0.01 | -1.68 -1.69"]}, "curves_in_HSE06": {"columns": "x | Q in u½Å | the cell's energy in eV above its own minimum, of B_Si–C_O(-1) | of B_Si–C_O(-2). Brackets mark a point that the curve leaves out, as one charge's electrons are changing their state there or before it, and a dash one that wasn't obtained.", "points": ["-1.59 | -3.96 | 2.597 | –", "-1.16 | -2.90 | 1.398 | –", "-0.76 | -1.90 | 0.600 | (2.550)", "-0.37 | -0.92 | 0.141 | 1.674", "0.00 | 0.00 | 0.000 | 0.915", "0.25 | 0.62 | 0.064 | 0.521", "0.50 | 1.25 | 0.257 | 0.234", "0.75 | 1.87 | 0.578 | 0.059", "1.00 | 2.49 | 1.027 | 0.000", "1.39 | 3.45 | 1.972 | 0.145", "1.78 | 4.44 | 3.265 | 0.608", "2.18 | 5.43 | 4.879 | 1.409", "2.59 | 6.44 | 6.858 | 2.608"]}, "host_crystal": {"primitive_cell_Å": ["4.9192 0.0000 0.0000", "-2.4596 4.2602 0.0000", "0.0000 0.0000 5.4160"], "supercell_matrix": [[-2, 1, 0], [-2, -3, 0], [2, 1, 2]], "nearest_image_Å": 13, "means_over_directions_in_r²SCAN": {"optical_permittivity": 2.4, "static_permittivity": 4.5, "mean_longitudinal_optical_phonon_meV": 124}, "masses_of_one_band_and_valley_in_HSE06": {"electron": {"density_of_states": 0.49, "harmonic_mean": 0.49}, "hole": {"density_of_states": 4.2, "harmonic_mean": 3.0}}}, "notes_on_the_results": {"notes_with_values_in_HSE06_unless_they_name_another_method": ["This B_Si–C_O(-2) lies 0.66 eV above the lowest that was found at that charge, and so is metastable. The level between the two charges' lowest states is at 6.35 eV from the valence band's edge.", "In the search for starts this pair at -2 lay above its separated parts at every Fermi level, so there it isn't bound, and would last only while they can't move.", "A level that involves a strongly relaxed state can depend on the cell. "]}, "run_times": ["HSE06 relaxation and search for lower electronic states in our DFT code, 4 runs (144 atoms): 21 to 64 s each on one H100.", "HSE06 in our DFT code: both charges' relaxations, the points of both curves, and the searches for lower electronic states (144 atoms): 156 s on one H100.", "HSE06 relaxation of the perfect supercell, and band edges in the primitive cell, in our DFT code (144 atoms): 15 s on one H200.", "HSE06 electron–phonon couplings with the band edges in our DFT code (144 atoms): 139 s on one H100.", "DD-r²SCAN in our DFT code: both charges' relaxations, the points of both curves, and the searches for lower electronic states (144 atoms): 263 s on one H100.", "DD-r²SCAN relaxation of the perfect supercell, and band edges in the primitive cell, in our DFT code (144 atoms): 14 s on one H200.", "HISS in our DFT code: both charges' relaxations, the points of both curves, and the searches for lower electronic states (144 atoms): 238 s on one H100.", "HISS relaxation of the perfect supercell, and band edges in the primitive cell, in our DFT code (144 atoms): 24 s on one H200.", "r²SCAN in our DFT code: both charges' relaxations, the points of both curves, and the searches for lower electronic states (144 atoms): 1,626 s on 32 vCPUs (AMD EPYC 9755).", "r²SCAN relaxation of the perfect supercell, and band edges in the primitive cell, in our DFT code (144 atoms): 10 s on 32 vCPUs (AMD EPYC)."]}